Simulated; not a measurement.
{"formula": "AgZnAsS3", "space_group": "Cc", "property": "lattice thermal conductivity", "of": {"temperature_K": 600}, "method": {"name": "the phonons' Boltzmann equation with three-phonon, four-phonon and isotope scattering, and wave-like tunnelling between branches, on forces from r²SCAN", "program": "The DFT code, phono3py 4.13 and FourPhonon 1.3, with our own scripts for the force constants", "known_error": "In our tests near 300 K, some in PBEsol, crystals that were too anharmonic for this method or had imaginary modes came out at 0.3 to 4 times the measured value."}, "notes": ["The crystal is taken as perfectly ordered, and any mixing of its elements on one kind of site, as in a solid solution, would usually lower the conductivity, and greatly if their masses differ widely.", "Wavevectors q are in the reciprocal axes of the conventional cell.", "The remaining notes are on the crystal's structure and ground state.", "r²SCAN puts Cu's and Ag's filled d levels too high, so such a compound's gap is typically 0.6 to 1.1 eV too narrow, and can close."], "caution": "Some of these results are doubtful; see the notes after them.", "values": {"conductivity_W_per_m_K": null}, "structure": {"cell": {"a": 6.578, "b": 11.089, "c": 7.619, "beta": 115.04}, "sites": [["Ag", "4a", 0, 0.0425, 0], ["Zn", "4a", 0.0293, 0.2865, 0.5298], ["As", "4a", 0.4974, 0.1364, 0.5012], ["S", "4a", 0.379, 0.3708, 0.1547], ["S", "4a", 0.423, 0.2706, 0.7038], ["S", "4a", 0.4261, 0.0338, 0.1248]], "relaxed_in": "r²SCAN", "starting_structure": "a calculated one from the Alexandria database"}, "ground_state": {"method": "r²SCAN", "program": "dft", "energy_above_hull_meV_per_atom": 35, "magnetic_order": "none"}, "notes_on_the_results": {"notes": ["The conductivity isn't settled, since at 600 K the calculated widths of its phonons are on average 13.9% of their frequencies, and we trust this perturbation theory only up to 8%. Without four-phonon scattering, whose calculated rates are unsure once they are so high, the mean width would be 7.9%. The fitted force constants give no imaginary phonon.", "The solution itself came to 0.47 W/(m K), as a mean over directions. That and the figures below may be far off, and count as no values. In our tests, crystals that were too anharmonic mostly came out at 0.4 to 0.9 times their measured conductivities, but CuI at 4 times. The force constants were fitted to the forces in 142 randomly displaced supercells, with Born charges found by perturbation theory with r²SCAN.", "By direction, the solution came to 0.54 W/(m K) along a, 0.45 along b and 0.47 along c, and its principal values are 0.40, 0.45 and 0.55. The lowest lies 17° from the normal to a and b.", "The heat capacity is 1.93 MJ/(m³ K). In displacements as large as classical thermal motion's, the cubic forces are 29% of the harmonic ones. The strongest bonds set that figure, which says little of a loosely held atom. Over all the modes, most of which carry little heat, the phonons' widths are on average 13.9% of their frequencies, and would be 7.9% without four-phonon scattering. Four-phonon collisions make 32% of the scattering of those that carry the heat.", "Half of the heat is carried by phonons below 23 cm⁻¹, and nine tenths below 110, in a spectrum that reaches 391 and whose widest gap runs from 160 to 183. Half is carried by free paths of over 13 nm, in modes that hold 0.16% of the heat capacity. Half is carried by phonons that are faster than 1.9 km/s, and half by those that live longer than 5.6 ps. These medians follow whichever modes still carry the heat, so more scattering can raise them.", "By frequency, in steps of 25 cm⁻¹ from zero, the shares of the heat are 55, 19, 7, 7, 4, 2, 0, 0 and 0%, with 5% above 225. By branch, counted from the lowest at each wavevector, the first 6 carry 35, 25, 11, 3, 3 and 2%, and the other 30 together 21%.", "These are the 8 modes with the largest shares of the heat on this mesh of 810 wavevectors, each with its number of equivalent wavevectors, its frequency, speed and lifetime, and their joint share: branch 1 at q = (0, 0, 1/9), ×2, 10 cm⁻¹, 1.9 km/s, 77 ps, 8.1%; branch 1 at q = (0, 1/5, 0), ×2, 10 cm⁻¹, 1.6 km/s, 53 ps, 5.0%; branch 2 at q = (1/9, 0, 0), ×2, 13 cm⁻¹, 2.2 km/s, 32 ps, 4.9%; branch 1 at q = (1/9, 0, 0), ×2, 11 cm⁻¹, 1.8 km/s, 37 ps, 3.7%; branch 1 at q = (1/9, 0, −1/9), ×2, 15 cm⁻¹, 2.4 km/s, 19 ps, 3.5%; branch 2 at q = (0, 1/5, 1/9), ×4, 18 cm⁻¹, 2.3 km/s, 10 ps, 2.9%; branch 2 at q = (0, 0, 1/9), ×2, 10 cm⁻¹, 2.0 km/s, 24 ps, 2.8%; branch 2 at q = (1/9, 1/5, −1/9), ×4, 20 cm⁻¹, 2.3 km/s, 9.2 ps, 2.7%. The modes nearest Γ also stand for the longer waves that the mesh misses, so their shares, and those of the lowest frequencies, depend on the mesh. The four-phonon rates are sampled at random, so the lifetime and share of a mode that is scattered mostly that way can be far off.", "It would be 42% higher without four-phonon scattering, the same with one isotope of each element, and the same by relaxation times, which treat every collision as resisting the flow. Tunnelling between modes gives 50% of it, or 0.23 W/(m K), which is left out of the shares of the heat above. Our own correction for the longest sound waves, which phono3py's mesh samples poorly, gives 10% of the conductivity. In grains of 100 nm, whose walls scatter every phonon, it is 0.42 W/(m K), or 89% as much. That includes 0.23 W/(m K) of tunnelling, which was calculated again with the walls' scattering added to the modes' widths. Of the heat in those grains, tunnelling aside, half is carried below 27 cm⁻¹ and nine tenths below 125, and the lowest three branches carry 63%. With tunnelling, the conductivity within such a grain is 0.48 W/(m K) along a, 0.41 along b and 0.42 along c. Tunnelling isn't calculated again for the mean values without four-phonon scattering and with one isotope of each element, but is held at 0.23 W/(m K).", "By the fitted force constants, the lowest optical mode at Γ is 37 cm⁻¹, with 75% of its kinetic energy on Ag; and the lowest mode of the waves that double the cell, at q = (0, 0, 1/2), is 29 cm⁻¹, with 72% of its kinetic energy on Ag and 11% on S. Under 40 cm⁻¹ the fit can be off by tens of cm⁻¹, and can hide a weak instability. A mode can be low because its atoms are heavy, so these shares needn't show which atom is held most loosely.", "At 600 K its phonons are strongly damped. Heat then also shifts their frequencies, which is left out, and can change the value by a third or more.", "A separate calculation of its harmonic spectrum, by frozen waves, found no imaginary mode at its own wavevectors."]}, "run_times": {"this_property": ["Drawing of randomly displaced supercells: 2 s on 4 vCPUs (Intel Xeon).", "r²SCAN single point, 126 runs: from 5 s (36 atoms, 12 k-points) to 30 s (60 atoms, 12 k-points) on 16 vCPUs, summing to 28 min.", "r²SCAN single point, 20 runs (36 atoms): from 27 s (2×2×2 k-mesh) to 49 s (9 k-points) on 4 vCPUs (Intel Xeon), summing to 13 min.", "r²SCAN DFPT permittivity and Born charges with their ground state (12 atoms, 63 k-points, further k-points of its own for the field's response): 30 s on 16 vCPUs (AMD EPYC).", "phono3py and FourPhonon, phonon Boltzmann transport with three-phonon scattering and randomly sampled four-phonon processes, after a fit of force constants to given forces (12 atoms, 810 three-phonon q-points): 10 min on 16 vCPUs (AMD EPYC).", "Together these used 11 vCPU-hours."]}}